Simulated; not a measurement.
{"formula": "Cs2Pd3US6", "space_group": "Fmmm", "property": "a calculation that gave no result", "of": {"calculation": "an absorption spectrum", "settings": {"gap": "HSE06", "wavelength": 589, "thickness": 500}}, "method": {"name": "an absorption spectrum, for the crystal as relaxed in r²SCAN+rVV10", "program": "dft"}, "notes": ["The remaining notes are on the crystal's structure and ground state.", "A partly filled 5f shell has several states in r²SCAN, and a calculation can end in one that is up to 0.1 eV per atom above the lowest, with another gap and another ranking of the magnetic orders.", "The ground state's moments on uranium are the spins alone, without the orbital moments that spin–orbit coupling brings. The real moments on uranium, and their order, may be quite different, or they may vanish.", "The ground state's two gaps alone don't show whether spin–orbit coupling has inverted the bands.", "r²SCAN+rVV10 can choose the wrong magnetic order, or give one to a crystal that really has none."], "caution": "The crystal's structure or ground state is in some doubt; see the notes after the results.", "structure": {"cell": {"a": 9.768, "b": 15.107, "c": 16.97}, "sites": [["Cs", "8f", 0.25, 0.25, 0.25], ["Cs", "8h", 0, 0.2037, 0], ["Pd", "8g", 0.3249, 0, 0], ["Pd", "16n", 0.162, 0, 0.1581], ["U", "8i", 0, 0, 0.3326], ["S", "16m", 0, 0.1051, 0.2006], ["S", "32p", 0.1914, 0.1068, 0.3997]], "relaxed_in": "r²SCAN+rVV10", "starting_structure": "a measured one from the Crystallography Open Database"}, "ground_state": {"method": "r²SCAN+rVV10", "program": "dft", "energy_above_hull_meV_per_atom": 0, "magnetic_order": "ferromagnetic", "kind_of_order_is_decided_in_this_method": false}, "notes_on_the_results": {"notes": ["The electrons settled in another state when the spectrum was calculated.", "The remaining notes are on the crystal's structure and ground state.", "The magnetic order is undecided, since the lowest states are too close to rank with confidence.", "The gap depends on the order: in r²SCAN+rVV10 and on the same k-points, another state, with opposed spins and no net moment, has a gap that is 0.21 eV wider.", "In r²SCAN+rVV10, a gap as narrow as this crystal's is often half the real one, or less."]}, "run_times": {"this_calculation": ["r²SCAN+rVV10 single point with independent-particle optics (24 atoms, 72 k-points, 1 k-point for the optics, 85 empty bands, spin-polarised): 1.9 min on 16 vCPUs (AMD EPYC)."]}}